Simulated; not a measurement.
{"formula": "PtSnO4", "space_group": "P2/m", "property": "refractive index and optical absorption", "method": {"name": "r²SCAN by independent particles, moved to HSE06's gap, without excitons, local fields, phonons or spin–orbit coupling", "program": "dft", "known_error": "In our tests on 54 crystals with direct gaps over 1.2 eV, it missed the refractive index measured below the gap by 3% on average, while Abbe numbers were about a quarter too high, and absorption near the edge was often only half the measured."}, "notes": ["The onsets share the error of HSE06's gap. We have no test on such crystals, and in our tests on nine compounds of Pd, Pt or Ir without moments, none an oxide, fluoride or chloride, HSE06 missed the measured gap by 0.3 eV on average, either way.", "Coordinates of k are in the reciprocal axes of the conventional cell."], "caution": "Some of these results are doubtful; see the notes after them.", "structure": {"cell": {"a": 4.622, "b": 3.197, "c": 4.666, "beta": 90.5}, "sites": [["Pt", "1a", 0, 0, 0], ["Sn", "1h", 0.5, 0.5, 0.5], ["O", "2m", 0.2951, 0, 0.3141], ["O", "2n", 0.1977, 0.5, 0.8252]], "relaxed_in": "r²SCAN", "starting_structure": "a calculated one from the Open Quantum Materials Database"}, "values": {"refractive_index_at_long_wavelengths": 2.38, "electronic_permittivity": 5.68, "refractive_index_at_589_nm": 2.42, "refractive_index_at_589_nm_by_polarisation": {"at 36° from c": 2.28, "at 36° from a": 2.37, "along b": 2.59}, "birefringence_at_long_wavelengths": 0.27, "birefringence_at_589_nm": 0.308, "abbe_number": null, "onset_of_direct_absorption_at_1_per_μm_eV": 1.55, "onset_above_band_gap_eV": 0.02, "onset_of_direct_absorption_at_10_per_μm_eV": 3.66, "direct_absorption_at_589_nm_per_μm": 1.5, "efficiency_of_an_ideal_solar_cell_0.5_μm_thick_by_direct_absorption_percent": 26.0}, "ground_state": {"method": "r²SCAN", "program": "dft", "energy_above_hull_meV_per_atom": 27, "magnetic_order": "none"}, "notes_on_the_results": {"notes": ["Every transition is moved up by 1.08 eV, which makes the least direct gap 1.54 eV, as in HSE06. That is also its band gap.", "The transition across r²SCAN's least direct gap, at the zone-boundary point k = (0.5, 0, −0.5), is forbidden or nearly so: its Kane energy 2|p|²/m is under 0.01 eV. The first transition at that point whose mean Kane energy is 1 eV or more lies 2.87 eV higher.", "The polarisations' onsets lie close together: their spread, from where one reaches 1 per μm to where all do, is 0.02 eV.", "Up to 9 eV, the mean ε₂, smoothed by 0.1 eV, has peaks of 0.72 at 1.7 eV, 2.1 at 3.9 eV and 7.9 at 6.3 eV.", "Light of 589 nm lies above the direct gap, so the index there is the real part of a complex one, which we haven't tested and which can change fast with the wavelength. The mean index rises by 0.1116 from 656 to 486 nm, for an Abbe number of 12.7, which doesn't count, since the crystal absorbs at or near those wavelengths.", "Sunlight (AM1.5G) offers 27.7 mA/cm² above the band gap of 1.54 eV, of which a film 500 nm thick on a mirror, with no reflection at its front, absorbs 22.9. With only the radiative loss of a perfect absorber with that gap, a film's efficiency would be 26.0%. That is as uncertain as the absorption near the edge.", "The shift exceeds the gap that it corrects, so the strength of the absorption near the edge is uncertain. If p, d or f levels of Pt form a band edge, spin–orbit coupling mixes them, which can brighten a weak or forbidden transition, though not one that parity forbids.", "Spin–orbit coupling, which is left out, widens the least direct gap by 0.17 eV, and may move the onsets by as much.", "The remaining notes are on the crystal's structure and ground state.", "In r²SCAN, a gap as narrow as this crystal's is often half the real one, or less."]}, "run_times": {"this_property": ["HSE06 single point with band energies (6 atoms, 216 k-points, bands at 2 k-points): 12 s on 16 vCPUs (Intel Xeon).", "r²SCAN single point with independent-particle optics (6 atoms, 448 k-points, 112-point k-mesh for the optics, 50 bands, k·p interpolation between the k-points): 35 s on 4 vCPUs (Intel Xeon).", "r²SCAN single point with independent-particle optics (6 atoms, 448 k-points, 1 k-point for the optics, 13 empty bands): 20 s on 4 vCPUs (Intel Xeon).", "Together these used 6.9 vCPU-minutes."]}}